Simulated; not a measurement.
{"formula": "LaZn2Si2", "space_group": "P4/nmm", "property": "relaxed structure and formation energy", "method": {"name": "r²SCAN", "program": "dft", "known_error": "On alloys and other crystals with few anions or none in our tests, it missed measured formation enthalpies by 0.05 eV per atom and volumes by 1.5% on average. Its competing phases and elements may have used any of our builds. Put on one zero, their energies agreed within 0.13 meV per atom in nine of ten, but about one magnetic run in fifty ended in another state."}, "notes": ["A learned potential took the relaxation's first steps, and DFT finished it. No distortion of lower symmetry was looked for, except any that an order of spins or orbitals brings, so the crystal may be unstable against one.", "The hull is built from a list of measured and predicted phases of these elements, in the same method. Most of those were relaxed by a learned potential and then loosely by DFT, which in a few left the potential's cell as it was.", "The states at the Fermi level are averaged over about 0.1 eV.", "A label such as Zn1 counts that element's sites, in the structure's order.", "The formation energy is relative to double hcp La, hcp Zn and diamond Si."], "values": {"formation_energy_eV_per_atom": -0.438, "energy_above_hull_meV_per_atom": 60, "cohesive_energy_eV_per_atom": 3.68, "band_gap_eV": 0.0, "states_at_fermi_level_per_eV_per_atom": 0.25, "unenhanced_sommerfeld_coefficient_mJ_per_K2_per_mol_of_atoms": 0.58, "density_g_per_cm3": 5.77, "volume_Å3_per_atom": 18.77, "magnetic_order": "none", "dimensions_of_bonding": 3, "is_polar": false, "nearest_neighbours_Å": {"Zn–Si": 2.42, "La–Si": 3.27}, "neighbours": {"La": "8 Si (4 at 3.27 and 4 at 3.30 Å) and 8 Zn (4 at 3.30 and 4 at 3.33 Å) [1 more Si at 3.84 Å]", "Zn1": "4 Si at 2.54 Å, 4 Zn at 3.08 Å and 4 La at 3.33 Å", "Zn2": "5 Si (1 at 2.42 and 4 at 2.50 Å) and 4 La at 3.30 Å", "Si1": "4 Zn at 2.50 Å, 4 Si at 3.08 Å and 4 La at 3.27 Å", "Si2": "5 Zn (1 at 2.42 and 4 at 2.54 Å) and 4 La at 3.30 Å [1 more La at 3.84 Å]"}, "lowest_mixture_of_other_formulas": [{"formula": "La2Zn6Si3", "space_group": "P-62m", "share_of_atoms": 0.629, "formation_energy_eV_per_atom": -0.476, "structure_is_by_analogy": true}, {"formula": "La3Zn2Si4", "space_group": "C2/m", "share_of_atoms": 0.257, "formation_energy_eV_per_atom": -0.773, "structure_is_from": "Alexandria"}, {"formula": "Si", "share_of_atoms": 0.114}], "energy_above_that_mixture_meV_per_atom": 60}, "structure": {"origin_choice": 2, "cell": {"a": 4.349, "c": 9.925}, "sites": [["La", "2c", 0.25, 0.25, 0.2544], ["Zn", "2a", 0.75, 0.25, 0], ["Zn", "2c", 0.25, 0.25, 0.6239], ["Si", "2b", 0.75, 0.25, 0.5], ["Si", "2c", 0.25, 0.25, 0.8675]], "relaxed_in": "r²SCAN", "before_relaxation": {"source": "a calculated one from the Alexandria database", "space_group": "P4/nmm", "origin_choice": 2, "cell": {"a": 4.367, "c": 9.979}, "sites": [["La", "2c", 0.25, 0.25, 0.2566], ["Zn", "2a", 0.75, 0.25, 0], ["Zn", "2c", 0.25, 0.25, 0.6238], ["Si", "2b", 0.75, 0.25, 0.5], ["Si", "2c", 0.25, 0.25, 0.8663]]}}, "notes_on_the_results": {"notes": ["Another structure of this formula, one from Alexandria in space group I4/mmm, lies 28 meV per atom below the crystal. That structure has a formation energy of −0.466 eV per atom and 18.6 Å³ per atom, and is listed with 5 atoms in its primitive cell. On its own mesh of k-points, that structure's gap is zero in r²SCAN.", "No lower state came from starting with parallel or opposed spins."]}, "run_times": {"relaxation_and_ground_state": ["The learned potential PET-MAD, first guess at the structure, which DFT may not use (10 atoms): 12 s on 4 vCPUs (AMD EPYC).", "r²SCAN single point, 8 runs (10 atoms): from 9 s (64 k-points, spin-polarised) to 25 s (192 k-points, spin-polarised, light settings) on 4 vCPUs (Intel Xeon), summing to 2.1 min.", "r²SCAN single point, 4 runs (20 atoms, spin-polarised, light settings): from 5 s to 21 s (both of those: 98 k-points) on 16 vCPUs, summing to 53 s.", "r²SCAN relaxation (10 atoms, 196 k-points, 5 steps): 17 s on 4 vCPUs (Intel Xeon).", "r²SCAN single point with band energies (10 atoms, 256 k-points, bands at 126 k-points): 10 s on 16 vCPUs (Intel Xeon).", "Together these used 27 vCPU-minutes."]}}